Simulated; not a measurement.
{"material": "amorphous Si₅₃La₃₀Hf₁₇ oxide", "nominal_atomic_percent": {"Hf": 5.96, "La": 10.53, "O": 64.91, "Si": 18.6}, "how_its_cells_were_made": "The learned potential PET-MAD-S 1.6 cooled 6 melts of about 98 atoms (starting temperature 3600 to 4200 K) at 78 to 93 K/ps, with its pressure corrected to DFT's, to 45% of their starting temperature, and then to 300 K in a few ps. VASP, in r²SCAN+rVV10 without spin, then relaxed each glass's atoms and volume at 0 K. Springs kept the hot anions from pairing. So fast a quench leaves more disorder than a real glass has, and the composition may really crystallise or unmix.", "cell": "Number 3 of 6. One cell's values scatter about the glass's.", "atoms_in_the_cell": {"Hf": 6, "La": 10, "O": 63, "Si": 18}, "structure": {"method": "A learned potential's quench, last relaxed in r²SCAN+rVV10 by our DFT code.", "cubic_cell_side_angstrom": 11.123, "positions_angstrom": {"Hf": [[3.74, 1.65, 8.27], [0.79, 8.87, 7.63], [7.06, 4.98, 0.4], [3.99, 8.75, 1.6], [0.93, 7.53, 2.27], [6.36, 9.98, 9.4]], "La": [[6.6, 6.36, 7.24], [5.31, 3.7, 5.26], [9.94, 2.76, 2.95], [2.97, 6.81, 5.09], [8.26, 1.3, 0.29], [9.47, 7.66, 9.39], [0.96, 1.06, 10.84], [8.7, 8.83, 1.59], [9.36, 0.03, 5.94], [6.43, 0.11, 3.28]], "O": [[10.75, 4.2, 9.1], [10.14, 6.73, 2.41], [2.8, 7.89, 3.06], [3.85, 3.7, 1.77], [2.1, 8.78, 0.66], [4.63, 7.42, 0.29], [2.91, 0.98, 6.62], [7.35, 8.12, 6.16], [6.11, 0.79, 10.19], [0.55, 10.8, 6.66], [3.46, 1.0, 10.19], [6.78, 0.43, 5.61], [3.89, 10.56, 2.69], [7.48, 4.56, 5.86], [3.71, 6.26, 9.25], [0.98, 7.66, 9.3], [4.8, 1.27, 1.33], [8.65, 5.71, 8.38], [9.99, 9.05, 7.62], [2.56, 9.31, 6.59], [0.9, 10.07, 9.69], [7.68, 7.18, 3.63], [8.09, 1.64, 2.46], [8.01, 9.26, 10.16], [8.56, 6.51, 0.33], [5.65, 2.58, 3.34], [6.17, 5.83, 9.91], [0.05, 9.2, 3.0], [3.1, 4.39, 4.26], [5.36, 6.22, 4.56], [8.4, 9.63, 4.2], [5.03, 10.94, 7.91], [0.73, 7.09, 6.54], [8.58, 4.53, 1.9], [4.07, 3.58, 8.71], [10.74, 4.94, 0.58], [0.82, 6.38, 4.14], [8.95, 3.26, 7.6], [1.85, 6.06, 1.2], [9.72, 7.53, 5.17], [2.08, 10.79, 4.5], [5.55, 8.29, 2.82], [10.83, 8.19, 0.31], [2.86, 1.91, 3.42], [4.77, 10.01, 11.09], [1.56, 2.24, 8.72], [1.71, 3.88, 10.64], [9.2, 2.52, 5.21], [1.91, 4.82, 8.06], [1.32, 3.68, 2.18], [4.26, 5.43, 6.85], [10.43, 2.15, 0.59], [5.55, 2.11, 7.17], [7.51, 0.03, 8.01], [10.16, 4.97, 5.71], [5.58, 8.12, 8.94], [8.29, 3.8, 10.19], [10.12, 10.76, 1.24], [10.52, 0.54, 3.81], [6.15, 5.8, 1.99], [1.39, 0.23, 2.08], [6.27, 3.2, 0.73], [7.22, 10.47, 1.38]], "Si": [[6.25, 0.61, 7.11], [8.95, 3.86, 6.07], [10.87, 6.44, 5.39], [1.01, 8.69, 10.58], [9.55, 5.7, 1.37], [8.26, 8.13, 4.83], [11.02, 10.74, 2.59], [3.51, 5.01, 8.24], [2.64, 0.33, 3.16], [1.17, 3.78, 9.07], [5.18, 2.78, 1.81], [2.09, 10.81, 6.1], [4.76, 0.51, 11.03], [9.13, 4.23, 8.89], [1.18, 4.68, 0.83], [4.99, 6.96, 9.95], [6.12, 6.81, 3.24], [2.76, 3.49, 2.98]]}}, "density": {"method": "The volume that VASP's r²SCAN+rVV10 gave after the learned potential's quench.", "known_error": "It was 4% from the measured density (root mean square) in 45 oxide glasses and dense films.", "g_per_cm3": 4.79}, "thermal_conductivity": {"method": "Calculated by the harmonic theory of Allen and Feldman, in r²SCAN+rVV10 without spin, by our plane-wave PAW DFT code. That relaxed the cell's atoms again at its volume, to 0.003 eV/Å, and found its force constants by perturbation theory, at 500 eV and Γ. They were interpolated to 4×4×4 wavevectors, with the long-ranged forces of the Born charges. A mode's diffusivity sums its couplings to the others by the heat flux, and we gave that sum's delta function a Gaussian's standard deviation of 1.3 meV, which is four spacings of the lower half of the modes. The modes have Bose–Einstein statistics, and the structure is frozen at every temperature. Anharmonicity, the long free paths of sound waves, any electrons' heat and a film's interfaces are left out.", "known_error": "It usually reads low, and it failed its check on films. For about 55 bulk oxide glasses at room temperature, it gave a median 0.8 of the measured value, and 0.65 to 1.1 for eight in ten. About a quarter of those were measured as diffusivities, which we multiplied by our own heat capacities. For 19 oxide and nitride films the median was 0.8 too, but that range was 0.5 to 1.6, and it predicted the changes between one laboratory's films no better than assuming none. In–Zn and In–Ga–Zn oxides read 0.45 to 0.75, and no oxide of Hf or Zr could be checked. Other temperatures are nearly unchecked, and the cold values can be much lower still, as Si₃N₄'s was at 100 K.", "at_300_k_w_per_m_k": 0.571, "along_x_y_and_z_at_300_k_w_per_m_k": [0.599, 0.549, 0.565], "by_temperature_w_per_m_k": {"100 K": 0.318, "150 K": 0.416, "200 K": 0.484, "250 K": 0.534, "300 K": 0.571, "400 K": 0.622, "500 K": 0.653, "600 K": 0.674}}, "dielectric_response": {"method": "Perturbation theory in r²SCAN+rVV10 by our DFT code, on a shifted 2×2×2 mesh, with the ions' part from the harmonic modes at Γ. One soft mode can dominate that part in a cell.", "known_error": "These weren't themselves checked against measurements. In 356 oxide cells both constants were a median 2% above those of a method in VASP, whose static constant erred by about 25% against measured oxides. That one was 1.6 to 1.8 times too high for five of nine films with much La or Zr, and only 0.4 to 0.6 of the four highest measured constants, those of Nb₂O₅, SrTa₂O₆, LaLuO₃ and a bismuth borate.", "electronic_dielectric_constant": 3.12, "static_dielectric_constant": 12.2, "mean_born_charges_e": {"Hf": 4.61, "La": 3.95, "O": -2.01, "Si": 3.29}}, "run_times": ["r²SCAN+rVV10 relaxation, perturbation theory with a field and Allen–Feldman sums in our DFT code (97 atoms): 496 s on 16 vCPUs (AMD EPYC)."]}